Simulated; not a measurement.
{"formula": "LaY3Sc", "space_group": "C2/c", "property": "orbital make-up of the electronic states", "method": {"name": "r²SCAN, with Löwdin's projections of the states", "program": "our DFT code", "known_error": "In our tests on 61 crystals, our DFT code and VASP agreed within 0.05 eV on a centre and 1 point on a share nine times in ten, but another choice of orbitals often changes a share by 10 to 60% of itself, and typically moves a centre by 0.1 eV, or by 0.3 for an early metal's d and 0.7 for a metal's p."}, "notes": ["Our DFT code projects the states on free atoms' orbitals, made orthogonal by Löwdin's method, and our own script averages over energy, so counts and shares are approximate.", "A shell's centre is the mean energy of the middle 80% of its filled states, over all its element's atoms, and its marks are the means around their 10% and 90% points. Its count includes its share of the bonds, so a formally empty shell has one too.", "Energies are from the Fermi level, and states are counted down to −12 eV, or −17 for La 5d, Y 4d and Sc 3d. A shell may have gaps between its marks, so its centre is a mean and needn't be a level. Weight in a distant band can pull a mark far out, and the centre too.", "Densities of states are of both spins, and are converged to about 5%, except beside narrow peaks and in dips. Those at the Fermi level are averaged over about 0.1 eV, so beside a steep edge they take in its tail.", "The rest of the states lies in shells that aren't named, such as most elements' outer s, or in no orbital, as between the atoms. Most metals' empty p shells aren't projected on, so their neighbours' counts and shares take in part of that weight.", "The d shells of La, Y and Sc are wide enough to take in part of the neighbours' states, so their weight in the filled states and at the Fermi level can be too high.", "The f shell of La is empty in the free atom, so its count is mixed in from other states, and its weight in the filled states and at the Fermi level depends much on the projection."], "caution": "The crystal's structure or ground state is in some doubt; see the notes after the results.", "values": {"filled_shells": {"La 5d": {"electrons_per_atom": 2.5, "centre_eV": -0.96, "lower_mark_eV": -1.9, "upper_mark_eV": -0.3}, "La 4f": {"electrons_per_atom": 0.1, "centre_eV": -0.57, "lower_mark_eV": -1.3, "upper_mark_eV": -0.1}, "Y 4d": {"electrons_per_atom": 2.0, "centre_eV": -0.9, "lower_mark_eV": -1.9, "upper_mark_eV": -0.2}, "Sc 3d": {"electrons_per_atom": 1.7, "centre_eV": -0.79, "lower_mark_eV": -1.8, "upper_mark_eV": -0.2}}, "states_at_the_fermi_level_per_eV_per_atom": 0.88, "mean_states_per_eV_per_atom_in_ranges_from_the_fermi_level": {"−1.5 to 0 eV": 1.32, "−0.3 to 0 eV": 1.17, "0 to 0.3 eV": 1.12, "0 to 1.5 eV": 1.58}, "shares_at_the_fermi_level_percent": {"Y 4d": 52, "Sc 3d": 18, "La 5d": 16, "La 4f": 2, "the rest": 12}, "states_at_the_fermi_level_per_eV_per_atom_of_its_element": {"La 5d": 0.71, "La 4f": 0.076, "Y 4d": 0.76, "Sc 3d": 0.81}}, "structure": {"cell": {"a": 20.028, "b": 9.867, "c": 6.61, "beta": 94.06}, "sites": [["La", "4e", 0, 0.107, 0.25], ["La", "4e", 0, 0.7554, 0.25], ["Y", "8f", 0.0763, 0.4464, 0.3982], ["Y", "8f", 0.1501, 0.0966, 0.6056], ["Y", "8f", 0.169, 0.2609, 0.0853], ["Sc", "8f", 0.2176, 0.421, 0.6558]], "relaxed_in": "r²SCAN", "starting_structure": "a calculated one from the Alexandria database"}, "ground_state": {"method": "r²SCAN", "program": "our DFT code", "energy_above_hull_meV_per_atom": 91, "magnetic_order": "antiferromagnetic", "kind_of_order_is_decided_in_this_method": false}, "notes_on_the_results": {"notes": ["Within 1.5 eV of the Fermi level the density of states, per eV and atom and averaged over about 0.1 eV, is highest (1.85) at +1.35 eV. Within 1.5 eV of the Fermi level it is lowest (0.88) at the Fermi level.", "The remaining notes are on the crystal's structure and ground state.", "The magnetic order is undecided, since the lowest states are too close to rank with confidence. DFT often gives a metal weak moments that the real one lacks, so this one's may not be real."]}, "run_times": {"this_property": ["Our DFT code, r²SCAN single point with density of states (40 atoms, 72 k-points, 280-point k-mesh for the density of states, spin-polarised): 39 min on 16 vCPUs (Intel Xeon)."]}}